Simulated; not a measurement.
{"formula": "SrO2", "space_group": "Pnma", "property": "quasiparticle band gap", "method": {"name": "G₀W₀ from r²SCAN, without phonons or spin–orbit coupling, but for the values that name the coupling", "program": "dft", "known_error": "In our tests on 25 oxides such as SnO₂, CaO and LaAlO₃, G₀W₀ from r²SCAN missed 12 measured band gaps by 0.4 eV on average, either way, and lay 0.3 above 13 edges of absorption."}, "notes": ["Whether the gap is direct is left open, since the calculated cell is nearly 4 copies of a smaller one, whose bands it folds together.", "For the gap with spin–orbit coupling, each band edge is moved as the coupling moves it in r²SCAN.", "Excitons absorb light below this gap: by some tens of meV in a covalent semiconductor, by up to several tenths of an eV in an oxide, and by 1 to 4 eV where molecular ions or separate groups, such as NO₂⁻ or VO₄³⁻, hold them.", "The DFT code gives the quasiparticle levels, and our own scripts extrapolate them in plane waves and k-points and interpolate them onto a denser mesh of k-points.", "The remaining notes are on the crystal's structure and ground state.", "The crystal's structure is within 0.1 Å of space group Immm."], "caution": "Some of these results are doubtful; see the notes after them.", "structure": {"cell": {"a": 8.462, "b": 4.896, "c": 4.402}, "sites": [["Sr", "4c", 0.125, 0.25, 0.2427], ["O", "4c", 0.3705, 0.25, 0.574], ["O", "4c", 0.3798, 0.25, 0.9135]], "relaxed_in": "r²SCAN", "starting_structure": "a calculated one from the Materials Project"}, "values": {"band_gap_eV": 5.61, "gap_type": null, "least_direct_gap_eV": null, "numerical_error_eV": 0.09, "quasiparticle_weight_at_valence_top": 0.78, "quasiparticle_weight_at_conduction_bottom": 0.82, "gap_between_the_same_states_in_r²SCAN_eV": 2.74, "gap_between_the_same_states_with_bare_exchange_eV": 13.7, "band_gap_with_spin_orbit_eV": 5.61}, "ground_state": {"method": "r²SCAN", "program": "dft", "energy_above_hull_meV_per_atom": 23, "band_gap_eV": 2.74, "magnetic_order": "none"}, "notes_on_the_results": {"notes": ["On 32 k-points, with the screening and the empty bands cut off at 100 eV, G₀W₀'s gap is an unconverged 5.19 eV. Extrapolating the mesh, from 16 and 32 points, changes that by 0.00 eV. Extrapolating the basis, by runs with harder PAW files and cutoffs of up to 260 eV on a coarser mesh, and by a remainder that is fitted to higher cutoffs in small cells, changes it by +0.42 eV. The numerical error is about ±0.09 eV, mostly from the basis.", "G₀W₀ more than doubles r²SCAN's gap, so it depends more than usual on that start. In our tests on 14 such crystals, a start from HSE06 gave 0.1 to 1.3 eV more, with a median of 0.45.", "Spin–orbit coupling changes r²SCAN's gap by under 0.02 eV.", "The remaining notes are on the crystal's structure and ground state.", "The crystal's relaxation moved far from the starting structure.", "The crystal lies 23 meV per atom above another structure of this formula, one from OQMD in space group C2/c.", "Another structure of this formula, a measured one (COD 1010114) in space group I4/mmm, lies 13 meV per atom below the crystal."]}, "run_times": {"this_property": ["G₀W₀@r²SCAN quasiparticle energies with their ground state, 5 runs (12 atoms): from 6 s (4 k-points, 458 bands, 100 eV screening cutoff) to 26 s (32 k-points, 458 bands, 100 eV screening cutoff) on 4 vCPUs (AMD EPYC), summing to 76 s.", "G₀W₀@r²SCAN quasiparticle energies with their ground state (12 atoms, 4 k-points, 1,780 bands, 260 eV screening cutoff): 24 s on 16 vCPUs (AMD EPYC).", "r²SCAN single point with band energies, 2 runs (12 atoms, 48 k-points): 6 s (bands at 2 k-points) and 8 s (bands at 10 k-points) on 4 vCPUs (Intel Xeon).", "r²SCAN+SOC single point with band energies (12 atoms, 48 k-points, with a search for the band edges over many further k-points): 8 s on 16 vCPUs (AMD EPYC).", "Together these used 15 vCPU-minutes."]}}